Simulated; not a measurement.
{"formula": "FeNi2Zn", "space_group": "I4/mmm", "property": "magnetocrystalline anisotropy and orbital moments", "method": {"name": "r²SCAN with spin–orbit coupling, in the projected form, by second variation, summed by tetrahedra", "program": "dft", "known_error": "On 20 ferromagnetic metals in our tests, given their measured structures and orders, it had the measured easy direction for 16 and the anisotropy constant within a factor of two for 10, but another order can reverse its sign. r²SCAN has no unique form for spins that can tilt. On 60 random magnets with small cells, in the DFT code but with smearing, older PAW data and coarser k-meshes, the spin–orbit part in its multicollinear form, which we trust less, differed from the projected form's by a median of 21%, and had the other sign for 6. In the projected form, second variation came within 10% of self-consistent runs for 56 of the 58 of those that had both."}, "notes": ["The anisotropy is for 0 K, and includes the dipolar energy. We haven't tested the orbital moments against measurements.", "The remaining notes are on the crystal's structure and ground state.", "r²SCAN puts the magnetic metals Cr, Fe and Co too low in energy beside many of their compounds, so one that has been made can seem unstable, most of all where that element is among its competing phases.", "r²SCAN can give a metal moments that are too large, or that the real one lacks, and can choose the wrong order."], "values": {"anisotropy_constant_MJ_per_m3": -1.05, "anisotropy_energy_meV_per_magnetic_atom": -0.1, "easy_plane_at_right_angles_to": "c", "direction_is_clear_of_the_k_point_error": true, "field_that_turns_it_out_of_the_plane_T": 2.5, "spin_magnetisation_T": 1.05, "orbital_moments_μB": {"spins along c": {"Fe": 0.056, "Ni": 0.041}, "spins along a": {"Fe": 0.049, "Ni": 0.035}}}, "structure": {"cell": {"a": 3.713, "c": 6.645}, "sites": [["Fe", "2a", 0, 0, 0], ["Ni", "4d", 0, 0.5, 0.25], ["Zn", "2b", 0, 0, 0.5]], "relaxed_in": "r²SCAN", "starting_structure": "a calculated one from the Alexandria database"}, "ground_state": {"method": "r²SCAN", "program": "dft", "energy_above_hull_meV_per_atom": 13, "magnetic_order": "ferromagnetic"}, "notes_on_the_results": {"notes": ["Spin–orbit coupling is added to the collinear state by second variation. In r²SCAN the spin moments within atomic spheres are Fe 3.11, Ni 0.64, Zn −0.04 μB. The magnetic atoms are taken to be those of Fe and Ni.", "The spins lie in the plane at right angles to c. Along c they cost 0.100 meV per magnetic atom more, so K = −1.05 MJ/m³, to within about 0.01 from the k-points and how they are summed.", "In meV per magnetic atom, the energy along a less that along c is made of −0.103 from spin–orbit coupling in second variation with smearing, −0.001 from removing the smearing and +0.004 from the dipolar fields between the atoms (without a sample's shape). Half the change in each element's spin–orbit energy is Fe +0.003, Ni −0.099, Zn −0.007. That splits what two elements cause together equally between them, and would add up to the first part if second order were exact.", "Orbital moments are means over a site's atoms, projected on orthogonalised (Löwdin) atomic orbitals, in second variation, and positive where parallel to the atom's spin.", "As a magnet it has no easy axis, and so no magnetic hardness.", "The dipolar part is summed over the spin density of the run without spin–orbit coupling. It leaves out each atom's field on itself, taking an atom to be all the points that lie nearest to it.", "In its projected form, r²SCAN sees the spin density only along the direction that is being tested, so a tilt of the spins away from that direction has no exchange field.", "The finest k-mesh has 6,912 points. The directions' energies are summed on it by tetrahedra, which have no smearing but converge more slowly with the k-mesh. The density, the spin and orbital moments and the elements' shares have a Gaussian smearing of 0.1 eV. The PAW data and the cutoff, of 561 eV, are the defaults of the DFT code."]}, "run_times": {"this_property": ["r²SCAN single point (4 atoms, 864 k-points, spin-polarised): 10 s on 4 vCPUs (Intel Xeon).", "NumPy and SciPy, dipolar sum over the spin density: 1 s on 4 vCPUs (Intel Xeon).", "r²SCAN single point with force-theorem magnetic anisotropy, continued from the converged state (4 atoms, 864 k-points, 6,912-point k-mesh for the non-self-consistent bands, spin-polarised): 76 s on 4 vCPUs (Intel Xeon).", "Together these used 5.8 vCPU-minutes."]}}